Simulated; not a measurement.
{"formula": "MgNi6Si6", "space_group": "P6/mmm", "property": "Raman spectrum", "method": {"name": "harmonic modes at Γ, from force constants by perturbation theory in r²SCAN", "program": "The DFT code, with our own scripts for the modes and their symmetries", "known_error": "In our tests on 8 metals, half of 23 measured Raman lines were met within 2.1%, but three were 13 to 15% off; none of those crystals had an imaginary mode at Γ."}, "notes": ["Only a few kinds of bond are examined in naming a mode's motion, so it may also stretch others.", "The lines' areas aren't calculated.", "The k-points can move a metal's low modes far: in our tests a denser mesh raised one by half in one metal, and made a large imaginary one real in another."], "caution": "Some of these results are doubtful; see the notes after them.", "values": {"lines_allowed_by_symmetry": 8, "strongest_line_cm-1": null, "strongest_line_percent_of_area": null, "strongest_line_efficiency_1e-9_per_cm_per_sr": null, "total_efficiency_1e-9_per_cm_per_sr": null, "lines": [{"frequency_cm-1": 106, "symmetry": "E2g", "kinetic_energy_and_motion": "Ni 77%, Si 23%"}, {"frequency_cm-1": 123, "symmetry": "E1g", "kinetic_energy_and_motion": "Ni 89%"}, {"frequency_cm-1": 191, "symmetry": "E1g", "kinetic_energy_and_motion": "Si 89%; stretches Ni–Si"}, {"frequency_cm-1": 227, "symmetry": "A1g", "kinetic_energy_and_motion": "Ni 100%"}, {"frequency_cm-1": 274, "symmetry": "E2g", "kinetic_energy_and_motion": "Si 87%"}, {"frequency_cm-1": 296, "symmetry": "E1g", "kinetic_energy_and_motion": "Ni 100%"}, {"frequency_cm-1": 308, "symmetry": "E2g", "kinetic_energy_and_motion": "Si 90%"}, {"frequency_cm-1": 492, "symmetry": "A1g", "kinetic_energy_and_motion": "Si 100%; stretches Si–Si"}], "optical_modes_by_where_symmetry_allows_them": {"Raman": "2A1g + 3E1g + 3E2g", "infrared": "4A2u + 5E1u", "neither Raman nor infrared": "3B1g + B1u + B2g + B2u + E2u"}}, "structure": {"cell": {"a": 4.856, "c": 7.593}, "sites": [["Mg", "1a", 0, 0, 0], ["Ni", "6i", 0.5, 0, 0.2505], ["Si", "2c", "1/3", "2/3", 0], ["Si", "2d", "1/3", "2/3", 0.5], ["Si", "2e", 0, 0, 0.3462]], "relaxed_in": "r²SCAN", "starting_structure": "a calculated one from the Materials Project"}, "ground_state": {"method": "r²SCAN", "program": "dft", "energy_above_hull_meV_per_atom": 65, "magnetic_order": "none"}, "notes_on_the_results": {"notes": ["In r²SCAN the crystal has no gap, so any laser would be in resonance.", "An imaginary frequency means that in r²SCAN the crystal would distort along that vibration. Moving the atoms along the vibration at 100i cm⁻¹ would lower the space group to P-31m.", "An imaginary mode, B2g at 100i cm⁻¹, isn't Raman-active, and so isn't among the lines.", "Its harmonic spectrum, by frozen waves, has a mode of 100i cm⁻¹ at Γ, so the crystal may distort at 0 K, and all of this is for the undistorted structure."]}, "run_times": {"this_property": ["r²SCAN DFPT Γ-point phonons with their ground state (13 atoms, 700 k-points): 21 min on 16 vCPUs (AMD EPYC)."]}}